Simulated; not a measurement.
{"series": "A free film of a compound in the phase tetragonal (P4₂/nmc) with (110) faces, 6 layers of cations thick, at -3% biaxial strain, bare", "what_changes": "the compound", "about": "These values are gathered from the members' own records, and the series may have further members that aren't given here. A pair of members is compared in the methods that have both. The methods disagree on it if two put it in opposite orders, each by more than any stated margin, and it's otherwise too close to tell if one is within that margin. Signs are counted likewise. A percentage is null where the mean size is within the margin. Agreement between methods doesn't show that they're right.", "quantities": [{"quantity": "the mean surface energy of its two faces, in J/m²", "methods_and_checks": ["Single points, in VASP unless another code is named, on r²SCAN+rVV10 structures that the learned potential PET-MAD searched, at 0 K with static nuclei. One-shot HSE06 is HSE06's energy and levels on r²SCAN+rVV10's orbitals, without self-consistency. r²SCAN+rVV10's bare surface energies, as means over Wulff shapes, against 17 measured on oxides, nearly all by calorimetry on powders: 28% off on average (our mark is 25%), and 7 are too large in size; the changes between them are 79% off (mark 50%), and 37 of 49 go the right way. This missed our marks. The measurements disagree too: monoclinic ZrO2 has 3.45 J/m² by its heat of solution (Radha et al., 2009), and 1.93 by that of adsorbing water (Drazin and Castro, 2015). r²SCAN+rVV10's shifts of the outer atoms, against 18 from diffraction on TiO2, Al2O3, MgO and ZnO: 64% off on average (our mark is 40%), and 12 are too large in size; 16 of 18 have the right sign. This missed our marks. A search with twice the effort, from another seed, found a lower form, by over 0.02 J/m², in 0 of 40 bare films that keep their phase. The largest gain was 0.00 J/m², or 0% of their mean surface energy. The records give the forms so found, but a film with no such start may have missed as much."], "members": [{"member": "HfO2", "note": "A film that we count as having left this phase is 0.65 J/m² lower in r²SCAN+rVV10. Any faces with which it leaves its phase are passed over, so its faces needn't be those that it has at other thicknesses.", "r²SCAN+rVV10": 2.059, "r²SCAN": 1.748, "PBEsol": 1.698, "LDA": 2.067, "one-shot HSE06": 1.615, "HSE06": 1.61}, {"member": "ZrO2", "note": "A film that we count as having left this phase is 0.47 J/m² lower in r²SCAN+rVV10. Any faces with which it leaves its phase are passed over, so its faces needn't be those that it has at other thicknesses.", "r²SCAN+rVV10": 1.929, "r²SCAN": 1.644, "PBEsol": 1.629, "LDA": 1.997, "one-shot HSE06": 1.565, "HSE06": 1.567}, {"member": "Hf0.5Zr0.5O2", "note": "A film that we count as having left this phase is 0.55 J/m² lower in r²SCAN+rVV10. Any faces with which it leaves its phase are passed over, so its faces needn't be those that it has at other thicknesses.", "r²SCAN+rVV10": 1.98, "r²SCAN": 1.683, "PBEsol": 1.656, "LDA": 2.027, "one-shot HSE06": 1.582, "HSE06": 1.581}], "agreement": {"margin": 0.02, "all methods": {"on_each_member's_sign": {"agree": 3, "disagree": 0}, "on_each_pair's_order": {"agree": 2, "disagree": 0, "too_close_to_tell": 1}}, "r²SCAN against r²SCAN+rVV10": {"on_each_member's_sign": {"agree": 3, "disagree": 0}, "on_each_pair's_order": {"agree": 3, "disagree": 0}, "mean_difference": -0.298, "mean_absolute_difference_as_percent_of_the_mean_size": 15.0, "mean_absolute_difference_in_changes_between_members_as_percent_of_their_mean_size": 20.0}, "PBEsol against r²SCAN+rVV10": {"on_each_member's_sign": {"agree": 3, "disagree": 0}, "on_each_pair's_order": {"agree": 3, "disagree": 0}, "mean_difference": -0.328, "mean_absolute_difference_as_percent_of_the_mean_size": 16.5, "mean_absolute_difference_in_changes_between_members_as_percent_of_their_mean_size": 46.9}, "LDA against r²SCAN+rVV10": {"on_each_member's_sign": {"agree": 3, "disagree": 0}, "on_each_pair's_order": {"agree": 3, "disagree": 0}, "mean_difference": 0.041, "mean_absolute_difference_as_percent_of_the_mean_size": 2.1, "mean_absolute_difference_in_changes_between_members_as_percent_of_their_mean_size": 46.2}, "one-shot HSE06 against r²SCAN+rVV10": {"on_each_member's_sign": {"agree": 3, "disagree": 0}, "on_each_pair's_order": {"agree": 2, "disagree": 0, "too_close_to_tell": 1}, "mean_difference": -0.402, "mean_absolute_difference_as_percent_of_the_mean_size": 20.2, "mean_absolute_difference_in_changes_between_members_as_percent_of_their_mean_size": 61.5}, "HSE06 against r²SCAN+rVV10": {"on_each_member's_sign": {"agree": 3, "disagree": 0}, "on_each_pair's_order": {"agree": 2, "disagree": 0, "too_close_to_tell": 1}, "mean_difference": -0.403, "mean_absolute_difference_as_percent_of_the_mean_size": 20.3, "mean_absolute_difference_in_changes_between_members_as_percent_of_their_mean_size": 66.9}}}, {"quantity": "the film's energy over the compound's usual crystal, in meV per cation", "methods_and_checks": ["Single points, in VASP unless another code is named, on r²SCAN+rVV10 structures that the learned potential PET-MAD searched, at 0 K with static nuclei. One-shot HSE06 is HSE06's energy and levels on r²SCAN+rVV10's orbitals, without self-consistency. r²SCAN+rVV10's bare surface energies, as means over Wulff shapes, against 17 measured on oxides, nearly all by calorimetry on powders: 28% off on average (our mark is 25%), and 7 are too large in size; the changes between them are 79% off (mark 50%), and 37 of 49 go the right way. This missed our marks. The measurements disagree too: monoclinic ZrO2 has 3.45 J/m² by its heat of solution (Radha et al., 2009), and 1.93 by that of adsorbing water (Drazin and Castro, 2015). r²SCAN+rVV10's shifts of the outer atoms, against 18 from diffraction on TiO2, Al2O3, MgO and ZnO: 64% off on average (our mark is 40%), and 12 are too large in size; 16 of 18 have the right sign. This missed our marks. A search with twice the effort, from another seed, found a lower form, by over 0.02 J/m², in 0 of 40 bare films that keep their phase. The largest gain was 0.00 J/m², or 0% of their mean surface energy. The records give the forms so found, but a film with no such start may have missed as much."], "members": [{"member": "HfO2", "note": "A film that we count as having left this phase is 0.65 J/m² lower in r²SCAN+rVV10. Any faces with which it leaves its phase are passed over, so its faces needn't be those that it has at other thicknesses.", "r²SCAN+rVV10": 749.2, "r²SCAN": 707.5, "PBEsol": 657.4, "LDA": 676.7, "one-shot HSE06": 668.0, "HSE06": 665.4}, {"member": "ZrO2", "note": "A film that we count as having left this phase is 0.47 J/m² lower in r²SCAN+rVV10. Any faces with which it leaves its phase are passed over, so its faces needn't be those that it has at other thicknesses.", "r²SCAN+rVV10": 651.0, "r²SCAN": 612.0, "PBEsol": 566.2, "LDA": 586.2, "one-shot HSE06": 580.8, "HSE06": 579.3}, {"member": "Hf0.5Zr0.5O2", "note": "A film that we count as having left this phase is 0.55 J/m² lower in r²SCAN+rVV10. Any faces with which it leaves its phase are passed over, so its faces needn't be those that it has at other thicknesses.", "r²SCAN+rVV10": 697.2, "r²SCAN": 656.8, "PBEsol": 609.6, "LDA": 629.8, "one-shot HSE06": 622.0, "HSE06": 620.0}], "agreement": {"margin": 3.0, "all methods": {"on_each_member's_sign": {"agree": 3, "disagree": 0}, "on_each_pair's_order": {"agree": 3, "disagree": 0}}, "r²SCAN against r²SCAN+rVV10": {"on_each_member's_sign": {"agree": 3, "disagree": 0}, "on_each_pair's_order": {"agree": 3, "disagree": 0}, "mean_difference": -40.4, "mean_absolute_difference_as_percent_of_the_mean_size": 5.8, "mean_absolute_difference_in_changes_between_members_as_percent_of_their_mean_size": 2.7}, "PBEsol against r²SCAN+rVV10": {"on_each_member's_sign": {"agree": 3, "disagree": 0}, "on_each_pair's_order": {"agree": 3, "disagree": 0}, "mean_difference": -88.1, "mean_absolute_difference_as_percent_of_the_mean_size": 12.6, "mean_absolute_difference_in_changes_between_members_as_percent_of_their_mean_size": 7.1}, "LDA against r²SCAN+rVV10": {"on_each_member's_sign": {"agree": 3, "disagree": 0}, "on_each_pair's_order": {"agree": 3, "disagree": 0}, "mean_difference": -68.2, "mean_absolute_difference_as_percent_of_the_mean_size": 9.8, "mean_absolute_difference_in_changes_between_members_as_percent_of_their_mean_size": 7.8}, "one-shot HSE06 against r²SCAN+rVV10": {"on_each_member's_sign": {"agree": 3, "disagree": 0}, "on_each_pair's_order": {"agree": 3, "disagree": 0}, "mean_difference": -75.5, "mean_absolute_difference_as_percent_of_the_mean_size": 10.8, "mean_absolute_difference_in_changes_between_members_as_percent_of_their_mean_size": 11.2}, "HSE06 against r²SCAN+rVV10": {"on_each_member's_sign": {"agree": 3, "disagree": 0}, "on_each_pair's_order": {"agree": 3, "disagree": 0}, "mean_difference": -77.6, "mean_absolute_difference_as_percent_of_the_mean_size": 11.1, "mean_absolute_difference_in_changes_between_members_as_percent_of_their_mean_size": 12.3}}}, {"quantity": "the film's gap, in eV", "methods_and_checks": ["Single points, in VASP unless another code is named, on r²SCAN+rVV10 structures that the learned potential PET-MAD searched, at 0 K with static nuclei. One-shot HSE06 is HSE06's energy and levels on r²SCAN+rVV10's orbitals, without self-consistency. The crystals' ionisation energies in HSE06, one-shot or self-consistent, against 9 from photoemission on oxides and GaN: 7% off on average (our mark is 10%), and 3 are too large in size; the changes between them are 71% off (mark 50%), and 24 of 27 go the right way. This missed our marks. A search with twice the effort, from another seed, found a lower form, by over 0.02 J/m², in 0 of 40 bare films that keep their phase. The largest gain was 0.00 J/m², or 0% of their mean surface energy. The records give the forms so found, but a film with no such start may have missed as much. One-shot gaps are wider than self-consistent ones by 10% in TiO2, 32% in CeO2, and within 5% of them in our other compounds that had both."], "members": [{"member": "HfO2", "note": "A film that we count as having left this phase is 0.65 J/m² lower in r²SCAN+rVV10. Any faces with which it leaves its phase are passed over, so its faces needn't be those that it has at other thicknesses.", "r²SCAN+rVV10": 4.24, "one-shot HSE06": 5.52, "HSE06": 5.4}, {"member": "ZrO2", "note": "A film that we count as having left this phase is 0.47 J/m² lower in r²SCAN+rVV10. Any faces with which it leaves its phase are passed over, so its faces needn't be those that it has at other thicknesses.", "r²SCAN+rVV10": 3.98, "one-shot HSE06": 5.19, "HSE06": 5.09}, {"member": "Hf0.5Zr0.5O2", "note": "A film that we count as having left this phase is 0.55 J/m² lower in r²SCAN+rVV10. Any faces with which it leaves its phase are passed over, so its faces needn't be those that it has at other thicknesses.", "r²SCAN+rVV10": 4.11, "one-shot HSE06": 5.36, "HSE06": 5.25}], "agreement": {"margin": 0.05, "all methods": {"on_each_member's_sign": {"agree": 3, "disagree": 0}, "on_each_pair's_order": {"agree": 3, "disagree": 0}}, "one-shot HSE06 against r²SCAN+rVV10": {"on_each_member's_sign": {"agree": 3, "disagree": 0}, "on_each_pair's_order": {"agree": 3, "disagree": 0}, "mean_difference": 1.25, "mean_absolute_difference_as_percent_of_the_mean_size": 30.3, "mean_absolute_difference_in_changes_between_members_as_percent_of_their_mean_size": 26.9}, "HSE06 against r²SCAN+rVV10": {"on_each_member's_sign": {"agree": 3, "disagree": 0}, "on_each_pair's_order": {"agree": 3, "disagree": 0}, "mean_difference": 1.14, "mean_absolute_difference_as_percent_of_the_mean_size": 27.7, "mean_absolute_difference_in_changes_between_members_as_percent_of_their_mean_size": 19.2}}}, {"quantity": "the crystal's ionisation energy through the film's faces, as their mean, in eV", "methods_and_checks": ["Single points, in VASP unless another code is named, on r²SCAN+rVV10 structures that the learned potential PET-MAD searched, at 0 K with static nuclei. One-shot HSE06 is HSE06's energy and levels on r²SCAN+rVV10's orbitals, without self-consistency. The crystals' ionisation energies in HSE06, one-shot or self-consistent, against 9 from photoemission on oxides and GaN: 7% off on average (our mark is 10%), and 3 are too large in size; the changes between them are 71% off (mark 50%), and 24 of 27 go the right way. This missed our marks. A search with twice the effort, from another seed, found a lower form, by over 0.02 J/m², in 0 of 40 bare films that keep their phase. The largest gain was 0.00 J/m², or 0% of their mean surface energy. The records give the forms so found, but a film with no such start may have missed as much. One-shot gaps are wider than self-consistent ones by 10% in TiO2, 32% in CeO2, and within 5% of them in our other compounds that had both."], "members": [{"member": "HfO2", "note": "A film that we count as having left this phase is 0.65 J/m² lower in r²SCAN+rVV10. Any faces with which it leaves its phase are passed over, so its faces needn't be those that it has at other thicknesses.", "r²SCAN+rVV10": 8.43, "one-shot HSE06": 9.14, "HSE06": 9.19}, {"member": "ZrO2", "note": "A film that we count as having left this phase is 0.47 J/m² lower in r²SCAN+rVV10. Any faces with which it leaves its phase are passed over, so its faces needn't be those that it has at other thicknesses.", "r²SCAN+rVV10": 8.24, "one-shot HSE06": 8.98, "HSE06": 9.03}, {"member": "Hf0.5Zr0.5O2", "note": "A film that we count as having left this phase is 0.55 J/m² lower in r²SCAN+rVV10. Any faces with which it leaves its phase are passed over, so its faces needn't be those that it has at other thicknesses.", "r²SCAN+rVV10": 8.29, "one-shot HSE06": 9.01, "HSE06": 9.05}], "agreement": {"margin": 0.05, "all methods": {"on_each_member's_sign": {"agree": 3, "disagree": 0}, "on_each_pair's_order": {"agree": 2, "disagree": 0, "too_close_to_tell": 1}}, "one-shot HSE06 against r²SCAN+rVV10": {"on_each_member's_sign": {"agree": 3, "disagree": 0}, "on_each_pair's_order": {"agree": 2, "disagree": 0, "too_close_to_tell": 1}, "mean_difference": 0.723, "mean_absolute_difference_as_percent_of_the_mean_size": 8.7, "mean_absolute_difference_in_changes_between_members_as_percent_of_their_mean_size": 15.8}, "HSE06 against r²SCAN+rVV10": {"on_each_member's_sign": {"agree": 3, "disagree": 0}, "on_each_pair's_order": {"agree": 2, "disagree": 0, "too_close_to_tell": 1}, "mean_difference": 0.77, "mean_absolute_difference_as_percent_of_the_mean_size": 9.3, "mean_absolute_difference_in_changes_between_members_as_percent_of_their_mean_size": 15.8}}}, {"quantity": "the mean surface stress, in N/m", "methods_and_checks": ["Single points, in VASP unless another code is named, on r²SCAN+rVV10 structures that the learned potential PET-MAD searched, at 0 K with static nuclei. One-shot HSE06 is HSE06's energy and levels on r²SCAN+rVV10's orbitals, without self-consistency. It hasn't been checked against measurements. A search with twice the effort, from another seed, found a lower form, by over 0.02 J/m², in 0 of 40 bare films that keep their phase. The largest gain was 0.00 J/m², or 0% of their mean surface energy. The records give the forms so found, but a film with no such start may have missed as much."], "members": [{"member": "HfO2", "note": "A film that we count as having left this phase is 0.65 J/m² lower in r²SCAN+rVV10. Any faces with which it leaves its phase are passed over, so its faces needn't be those that it has at other thicknesses.", "r²SCAN+rVV10": 6.35}, {"member": "ZrO2", "note": "A film that we count as having left this phase is 0.47 J/m² lower in r²SCAN+rVV10. Any faces with which it leaves its phase are passed over, so its faces needn't be those that it has at other thicknesses.", "r²SCAN+rVV10": 5.81}, {"member": "Hf0.5Zr0.5O2", "note": "A film that we count as having left this phase is 0.55 J/m² lower in r²SCAN+rVV10. Any faces with which it leaves its phase are passed over, so its faces needn't be those that it has at other thicknesses.", "r²SCAN+rVV10": 6.05}]}]}